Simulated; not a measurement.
{"formula": "RbC4O2N2H3S", "space_group": "C2/m", "property": "infrared spectrum", "method": {"name": "r²SCAN, from the harmonic vibrations at Γ and the Born charges", "program": "dft", "known_error": "In our tests of r²SCAN on 200 measured infrared and Raman lines of 41 crystals, half of the frequencies were within 1.6% and nine in ten within 7%, soft ones worst, but no intensity was compared with a measurement."}, "notes": ["By symmetry, the optical modes are 21Ag + 18Bg, seen in Raman spectra alone; and 16Au + 20Bu, seen in infrared spectra alone.", "Only a few kinds of bond are examined in naming a mode's motion, so it may also stretch others.", "The lines are at their harmonic, transverse frequencies. Stability away from Γ wasn't calculated. Intensities are areas, averaged over directions and for a mole of the formula as it's written. A relative one has the largest as 100, and is null where symmetry forbids the line. Brackets give the direction of the field that is absorbed. Only the main shares of the kinetic energy are given.", "Harmonic stretches of bonds to H lie several per cent above the real ones.", "The remaining notes are on the crystal's structure and ground state.", "The gap in r²SCAN is typically 20 to 30% too narrow, by our tests."], "structure": {"cell": {"a": 7.691, "b": 11.765, "c": 7.581, "beta": 100.38}, "sites": [["Rb", "4g", 0, 0.2501, 0], ["C", "4i", 0.1763, 0, 0.7187], ["C", "4i", 0.2737, 0, 0.3825], ["C", "8j", 0.2075, 0.1032, 0.6396], ["O", "8j", 0.197, 0.2003, 0.7077], ["N", "8j", 0.2447, 0.4025, 0.5295], ["H", "4i", 0.1381, 0, 0.8487], ["H", "8j", 0.2258, 0.3268, 0.5931], ["S", "4i", 0.3151, 0, 0.1709]], "relaxed_in": "r²SCAN", "starting_structure": "a measured one from the Crystallography Open Database"}, "values": {"infrared_active_lines": 36, "strongest_line_cm-1": 3074, "its_intensity_km_per_mol": 4930, "total_intensity_km_per_mol": 12239, "highest_polar_longitudinal_frequency_cm-1": 3222, "lines": [{"frequency_cm-1": 41, "symmetry": "Ag", "relative_intensity": null, "raman_active": true, "kinetic_energy": "Rb 96%"}, {"frequency_cm-1": 60, "symmetry": "Bg", "relative_intensity": null, "raman_active": true, "kinetic_energy": "Rb 92%"}, {"frequency_cm-1": 63, "symmetry": "Au (∥ b)", "relative_intensity": 0, "raman_active": false, "kinetic_energy": "Rb 60%"}, {"frequency_cm-1": 66, "symmetry": "Bu (⊥ b)", "relative_intensity": 0, "raman_active": false, "kinetic_energy": "Rb 52%, S 30%"}, {"frequency_cm-1": 77, "symmetry": "Ag", "relative_intensity": null, "raman_active": true, "kinetic_energy": "S 83%", "motion": "turns C₄H₃O₂N₂S groups"}, {"frequency_cm-1": 90, "symmetry": "Bg", "relative_intensity": null, "raman_active": true, "kinetic_energy": "Rb 92%"}, {"frequency_cm-1": 96, "symmetry": "Bu (⊥ b)", "relative_intensity": 0, "raman_active": false, "kinetic_energy": "Rb 51%, S 19%"}, {"frequency_cm-1": 96, "symmetry": "Au (∥ b)", "relative_intensity": 0, "raman_active": false, "kinetic_energy": "O 62%, N 17%", "motion": "turns C₄H₃O₂N₂S groups"}, {"frequency_cm-1": 105, "symmetry": "Bu (⊥ b)", "relative_intensity": 0, "raman_active": false, "kinetic_energy": "S 34%, O 23%, Rb 21%", "motion": "turns C₄H₃O₂N₂S groups"}, {"frequency_cm-1": 106, "symmetry": "Ag", "relative_intensity": null, "raman_active": true, "kinetic_energy": "C 42%, O 40%", "motion": "shifts C₄H₃O₂N₂S groups"}, {"frequency_cm-1": 115, "symmetry": "Au (∥ b)", "relative_intensity": 0, "raman_active": false, "kinetic_energy": "S 40%, O 33%, C 17%", "motion": "turns C₄H₃O₂N₂S groups"}, {"frequency_cm-1": 117, "symmetry": "Ag", "relative_intensity": null, "raman_active": true, "kinetic_energy": "C 35%, S 26%, N 20%", "motion": "shifts C₄H₃O₂N₂S groups"}, {"frequency_cm-1": 122, "symmetry": "Bg", "relative_intensity": null, "raman_active": true, "kinetic_energy": "O 61%", "motion": "turns C₄H₃O₂N₂S groups"}, {"frequency_cm-1": 126, "symmetry": "Bg", "relative_intensity": null, "raman_active": true, "kinetic_energy": "S 54%, O 16%"}, {"frequency_cm-1": 164, "symmetry": "Ag", "relative_intensity": null, "raman_active": true, "kinetic_energy": "N 50%, O 17%", "motion": "bends C₄H₃O₂N₂S groups"}, {"frequency_cm-1": 165, "symmetry": "Bu (⊥ b)", "relative_intensity": 0, "raman_active": false, "kinetic_energy": "N 43%, O 30%", "motion": "bends C₄H₃O₂N₂S groups"}, {"frequency_cm-1": 171, "symmetry": "Bg", "relative_intensity": null, "raman_active": true, "kinetic_energy": "O 43%, C 40%"}, {"frequency_cm-1": 218, "symmetry": "Bu (⊥ b)", "relative_intensity": 0, "raman_active": false, "kinetic_energy": "C 64%, O 25%", "motion": "bends C₄H₃O₂N₂S groups"}, {"frequency_cm-1": 220, "symmetry": "Bg", "relative_intensity": null, "raman_active": true, "kinetic_energy": "N 77%", "motion": "bends C₄H₃O₂N₂S groups"}, {"frequency_cm-1": 229, "symmetry": "Ag", "relative_intensity": null, "raman_active": true, "kinetic_energy": "C 57%, O 36%", "motion": "bends C₄H₃O₂N₂S groups"}, {"frequency_cm-1": 240, "symmetry": "Au (∥ b)", "relative_intensity": 0, "raman_active": false, "kinetic_energy": "N 70%, O 25%", "motion": "bends C₄H₃O₂N₂S groups"}, {"frequency_cm-1": 290, "symmetry": "Au (∥ b)", "relative_intensity": 1, "raman_active": false, "kinetic_energy": "S 39%, O 31%, N 16%", "motion": "bends C₄H₃O₂N₂S groups"}, {"frequency_cm-1": 291, "symmetry": "Bg", "relative_intensity": null, "raman_active": true, "kinetic_energy": "O 38%, S 32%, N 17%", "motion": "bends C₄H₃O₂N₂S groups"}, {"frequency_cm-1": 408, "symmetry": "Ag", "relative_intensity": null, "raman_active": true, "kinetic_energy": "O 75%, S 21%", "motion": "bends C₄H₃O₂N₂S groups"}, {"frequency_cm-1": 412, "symmetry": "Bu (⊥ b)", "relative_intensity": 0, "raman_active": false, "kinetic_energy": "O 55%, S 39%", "motion": "bends C₄H₃O₂N₂S groups"}, {"frequency_cm-1": 469, "symmetry": "Ag", "relative_intensity": null, "raman_active": true, "kinetic_energy": "C 38%, S 35%", "motion": "bends C₄H₃O₂N₂S groups"}, {"frequency_cm-1": 493, "symmetry": "Bu (⊥ b)", "relative_intensity": 2, "raman_active": false, "kinetic_energy": "C 39%, O 23%, S 20%", "motion": "bends C₄H₃O₂N₂S groups"}, {"frequency_cm-1": 518, "symmetry": "Bg", "relative_intensity": null, "raman_active": true, "kinetic_energy": "N 37%, C 31%, O 26%", "motion": "bends C₄H₃O₂N₂S groups"}, {"frequency_cm-1": 534, "symmetry": "Au (∥ b)", "relative_intensity": 7, "raman_active": false, "kinetic_energy": "N 37%, C 29%, O 28%", "motion": "bends C₄H₃O₂N₂S groups"}, {"frequency_cm-1": 609, "symmetry": "Bu (⊥ b)", "relative_intensity": 0, "raman_active": false, "kinetic_energy": "O 55%, C 30%", "motion": "bends C₄H₃O₂N₂S groups"}, {"frequency_cm-1": 609, "symmetry": "Bg", "relative_intensity": null, "raman_active": true, "kinetic_energy": "C 38%, O 33%, N 17%", "motion": "bends C₄H₃O₂N₂S groups"}, {"frequency_cm-1": 618, "symmetry": "Ag", "relative_intensity": null, "raman_active": true, "kinetic_energy": "O 56%, C 30%", "motion": "bends C₄H₃O₂N₂S groups"}, {"frequency_cm-1": 631, "symmetry": "Au (∥ b)", "relative_intensity": 0, "raman_active": false, "kinetic_energy": "C 37%, O 37%, N 16%", "motion": "bends C₄H₃O₂N₂S groups"}, {"frequency_cm-1": 641, "symmetry": "Bu (⊥ b)", "relative_intensity": 0, "raman_active": false, "kinetic_energy": "C 79%", "motion": "bends C₄H₃O₂N₂S groups"}, {"frequency_cm-1": 647, "symmetry": "Ag", "relative_intensity": null, "raman_active": true, "kinetic_energy": "C 81%", "motion": "bends C₄H₃O₂N₂S groups"}, {"frequency_cm-1": 729, "symmetry": "Ag", "relative_intensity": null, "raman_active": true, "kinetic_energy": "H 46%, C 36%, N 16%", "motion": "bends C₄H₃O₂N₂S groups"}, {"frequency_cm-1": 730, "symmetry": "Bg", "relative_intensity": null, "raman_active": true, "kinetic_energy": "C 84%", "motion": "bends C₄H₃O₂N₂S groups"}, {"frequency_cm-1": 732, "symmetry": "Bu (⊥ b)", "relative_intensity": 0, "raman_active": false, "kinetic_energy": "C 42%, H 40%, N 17%", "motion": "bends C₄H₃O₂N₂S groups"}, {"frequency_cm-1": 733, "symmetry": "Au (∥ b)", "relative_intensity": 0, "raman_active": false, "kinetic_energy": "C 84%", "motion": "bends C₄H₃O₂N₂S groups"}, {"frequency_cm-1": 803, "symmetry": "Bu (⊥ b)", "relative_intensity": 4, "raman_active": false, "kinetic_energy": "C 55%, H 40%", "motion": "bends C₄H₃O₂N₂S groups"}, {"frequency_cm-1": 806, "symmetry": "Ag", "relative_intensity": null, "raman_active": true, "kinetic_energy": "C 60%, H 35%", "motion": "bends C₄H₃O₂N₂S groups"}, {"frequency_cm-1": 905, "symmetry": "Bg", "relative_intensity": null, "raman_active": true, "kinetic_energy": "H 90%", "motion": "bends C₄H₃O₂N₂S groups"}, {"frequency_cm-1": 942, "symmetry": "Ag", "relative_intensity": null, "raman_active": true, "kinetic_energy": "H 97%", "motion": "bends C₄H₃O₂N₂S groups"}, {"frequency_cm-1": 945, "symmetry": "Bu (⊥ b)", "relative_intensity": 2, "raman_active": false, "kinetic_energy": "H 61%, N 18%, C 17%", "motion": "bends C₄H₃O₂N₂S groups"}, {"frequency_cm-1": 950, "symmetry": "Bu (⊥ b)", "relative_intensity": 2, "raman_active": false, "kinetic_energy": "H 40%, C 30%, N 22%"}, {"frequency_cm-1": 952, "symmetry": "Ag", "relative_intensity": null, "raman_active": true, "kinetic_energy": "C 47%, N 36%"}, {"frequency_cm-1": 954, "symmetry": "Au (∥ b)", "relative_intensity": 0, "raman_active": false, "kinetic_energy": "H 89%", "motion": "bends C₄H₃O₂N₂S groups"}, {"frequency_cm-1": 1005, "symmetry": "Au (∥ b)", "relative_intensity": 0, "raman_active": false, "kinetic_energy": "N 40%, H 33%, C 22%"}, {"frequency_cm-1": 1015, "symmetry": "Ag", "relative_intensity": null, "raman_active": true, "kinetic_energy": "N 64%, C 20%"}, {"frequency_cm-1": 1015, "symmetry": "Bu (⊥ b)", "relative_intensity": 1, "raman_active": false, "kinetic_energy": "N 61%, C 21%"}, {"frequency_cm-1": 1015, "symmetry": "Bg", "relative_intensity": null, "raman_active": true, "kinetic_energy": "N 40%, H 33%, C 21%"}, {"frequency_cm-1": 1212, "symmetry": "Bu (⊥ b)", "relative_intensity": 14, "raman_active": false, "kinetic_energy": "C 44%, H 34%, N 21%", "motion": "stretches C–N"}, {"frequency_cm-1": 1220, "symmetry": "Ag", "relative_intensity": null, "raman_active": true, "kinetic_energy": "C 48%, H 30%, N 20%", "motion": "stretches C–N"}, {"frequency_cm-1": 1253, "symmetry": "Au (∥ b)", "relative_intensity": 0, "raman_active": false, "kinetic_energy": "H 43%, C 43%"}, {"frequency_cm-1": 1254, "symmetry": "Bg", "relative_intensity": null, "raman_active": true, "kinetic_energy": "C 43%, H 42%"}, {"frequency_cm-1": 1328, "symmetry": "Bg", "relative_intensity": null, "raman_active": true, "kinetic_energy": "C 53%, O 28%, H 16%"}, {"frequency_cm-1": 1329, "symmetry": "Au (∥ b)", "relative_intensity": 12, "raman_active": false, "kinetic_energy": "C 54%, O 25%, H 17%"}, {"frequency_cm-1": 1376, "symmetry": "Ag", "relative_intensity": null, "raman_active": true, "kinetic_energy": "C 83%"}, {"frequency_cm-1": 1402, "symmetry": "Bu (⊥ b)", "relative_intensity": 11, "raman_active": false, "kinetic_energy": "C 86%"}, {"frequency_cm-1": 1455, "symmetry": "Bg", "relative_intensity": null, "raman_active": true, "kinetic_energy": "C 51%, N 22%"}, {"frequency_cm-1": 1456, "symmetry": "Au (∥ b)", "relative_intensity": 5, "raman_active": false, "kinetic_energy": "H 34%, C 33%, N 22%"}, {"frequency_cm-1": 1502, "symmetry": "Bg", "relative_intensity": null, "raman_active": true, "kinetic_energy": "H 52%, C 43%", "motion": "bends C₄H₃O₂N₂S groups"}, {"frequency_cm-1": 1503, "symmetry": "Au (∥ b)", "relative_intensity": 0, "raman_active": false, "kinetic_energy": "C 48%, H 42%"}, {"frequency_cm-1": 1575, "symmetry": "Ag", "relative_intensity": null, "raman_active": true, "kinetic_energy": "C 49%, H 21%, O 16%"}, {"frequency_cm-1": 1578, "symmetry": "Bu (⊥ b)", "relative_intensity": 8, "raman_active": false, "kinetic_energy": "H 36%, C 34%, N 20%"}, {"frequency_cm-1": 1639, "symmetry": "Au (∥ b)", "relative_intensity": 58, "raman_active": false, "kinetic_energy": "C 68%, H 18%"}, {"frequency_cm-1": 1650, "symmetry": "Bu (⊥ b)", "relative_intensity": 9, "raman_active": false, "kinetic_energy": "C 53%, H 25%", "motion": "stretches C–O"}, {"frequency_cm-1": 1654, "symmetry": "Bg", "relative_intensity": null, "raman_active": true, "kinetic_energy": "C 57%, H 30%"}, {"frequency_cm-1": 1677, "symmetry": "Ag", "relative_intensity": null, "raman_active": true, "kinetic_energy": "H 44%, C 39%"}, {"frequency_cm-1": 3064, "symmetry": "Bg", "relative_intensity": null, "raman_active": true, "kinetic_energy": "H 92%", "motion": "stretches N–H"}, {"frequency_cm-1": 3074, "symmetry": "Au (∥ b)", "relative_intensity": 100, "raman_active": false, "kinetic_energy": "H 92%", "motion": "stretches N–H"}, {"frequency_cm-1": 3079, "symmetry": "Ag", "relative_intensity": null, "raman_active": true, "kinetic_energy": "H 91%", "motion": "stretches N–H"}, {"frequency_cm-1": 3122, "symmetry": "Bu (⊥ b)", "relative_intensity": 5, "raman_active": false, "kinetic_energy": "H 91%", "motion": "stretches N–H"}, {"frequency_cm-1": 3221, "symmetry": "Ag", "relative_intensity": null, "raman_active": true, "kinetic_energy": "H 92%", "motion": "stretches C–H"}, {"frequency_cm-1": 3221, "symmetry": "Bu (⊥ b)", "relative_intensity": 0, "raman_active": false, "kinetic_energy": "H 92%", "motion": "stretches C–H"}]}, "ground_state": {"method": "r²SCAN", "program": "dft", "energy_above_hull_meV_per_atom": 78, "magnetic_order": "none"}, "notes_on_the_results": {"notes": ["The Born charges, as means over directions and each element's atoms, are 1.35 for Rb, 1.03 for C, −1.68 for O, −1.30 for N, 0.51 for H and −1.05 for S. A line's dipole needn't follow from the mean Born charges, since their principal values run from −2.10 to 3.36 for C, from −3.30 to −0.66 for O, from −2.37 to −0.25 for N, from 0.04 to 1.66 for H and from −1.89 to −0.58 for S."]}, "run_times": {"this_property": ["r²SCAN DFPT Γ-point phonons, permittivity and Born charges with their ground state (26 atoms, 30 k-points, further k-points of its own for the field's response): 56 s on 16 vCPUs (Intel Xeon)."]}}